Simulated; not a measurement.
{"formula": "BaZrSe3", "space_group": "Pnma", "property": "relaxed structure and formation energy", "method": {"name": "r²SCAN+rVV10", "program": "dft"}, "notes": ["A learned potential took the relaxation's first steps, and DFT finished it. No distortion of lower symmetry was looked for, except any that an order of spins or orbitals brings, so the crystal may be unstable against one.", "The hull is built from a list of measured and predicted phases of these elements, in the same method. Most of those were relaxed by a learned potential and then loosely by DFT, which in a few left the potential's cell as it was.", "In our tests the cohesive energies of 22 transition metals missed by 0.4 eV per atom on average, and a compound carries its elements' errors in proportion.", "A label such as Se1 counts that element's sites, in the structure's order.", "The formation energy is relative to bcc Ba, ω-Zr (lower in r²SCAN+rVV10 than its usual form) and trigonal Se."], "caution": "Some of these results are doubtful; see the notes after them.", "values": {"formation_energy_eV_per_atom": -1.936, "energy_above_hull_meV_per_atom": 27, "cohesive_energy_eV_per_atom": 5.2, "band_gap_eV": 1.0, "gap_is_direct": true, "least_direct_gap_eV": 1.0, "density_g_per_cm3": 5.5, "volume_Å3_per_atom": 28.12, "magnetic_order": "none", "dimensions_of_bonding": 3, "is_polar": false, "nearest_neighbours_Å": {"Zr–Se": 2.66, "Ba–Se": 3.26}, "neighbours": {"Ba": "8 Se at 3.26 to 3.53 Å [1 more Se at 4.04 Å]", "Zr": "6 Se (2 at 2.66, 2 at 2.67 and 2 at 2.68 Å) [ZrSe₆ octahedron]", "Se1": "2 Zr at 2.66 Å (157° apart) and 2 Ba at 3.26 and 3.27 Å", "Se2": "2 Zr at 2.67 and 2.68 Å (152° apart) and 3 Ba (1 at 3.26, 1 at 3.47 and 1 at 3.53 Å)"}, "lowest_mixture_of_other_formulas": [{"formula": "Ba15Zr14Se42", "space_group": "R-3c", "share_of_atoms": 0.947, "formation_energy_eV_per_atom": -1.967, "structure_is_from": "the Materials Project"}, {"formula": "ZrSe3", "space_group": "P2_1/m", "share_of_atoms": 0.053, "formation_energy_eV_per_atom": -1.243, "structure_is_from": "the Materials Project"}], "energy_above_that_mixture_meV_per_atom": -7}, "structure": {"cell": {"a": 7.475, "b": 10.418, "c": 7.222}, "sites": [["Ba", "4c", 0.0668, 0.25, 0.482], ["Zr", "4a", 0, 0, 0], ["Se", "4c", 0.4959, 0.25, 0.5732], ["Se", "8d", 0.2018, 0.5374, 0.6998]], "relaxed_in": "r²SCAN+rVV10", "before_relaxation": {"source": "a calculated one from the Open Quantum Materials Database", "space_group": "Pnma", "cell": {"a": 7.558, "b": 10.485, "c": 7.284}, "sites": [["Ba", "4c", 0.0701, 0.25, 0.4809], ["Zr", "4a", 0, 0, 0], ["Se", "4c", 0.4959, 0.25, 0.5757], ["Se", "8d", 0.2024, 0.5391, 0.7006]]}}, "notes_on_the_results": {"notes": ["Through its 8 Se, Ba shares faces with 2 Zr, edges with 4 Ba and 4 Zr, and corners with 6 Ba and 2 Zr. Through its 6 Se, Zr shares faces with 2 Ba, edges with 4 Ba, and corners with 2 Ba and 6 Zr (Zr–Se–Zr 152 to 157°).", "The crystal lies 27 meV per atom above another structure of this formula, one from the Materials Project in space group Pnma too but with its atoms arranged differently. That structure has a formation energy of −1.963 eV per atom and 27.3 Å³ per atom, and is listed with 20 atoms in its primitive cell. On its own mesh of k-points, that structure's gap is 0.6 eV in r²SCAN+rVV10 (a full calculation, which looks between those k-points, may find it up to 1 eV narrower, or closed).", "No moments survive from a start with parallel spins.", "The band gap is direct, at Γ.", "At its size, the gap in r²SCAN+rVV10 is typically 20 to 40% too narrow, by our tests, and can be under half the real one."], "on_the_method": {"known_error": "On compounds with a large volume per atom in our tests, it missed measured formation enthalpies by 0.06 eV per atom and volumes by 1.7% on average. Its competing phases and elements may have used any of our builds. Put on one zero, their energies agreed within 0.13 meV per atom in nine of ten, but about one magnetic run in fifty ended in another state."}}, "run_times": {"relaxation_and_ground_state": ["The learned potential PET-MAD, first guess at the structure, which DFT may not use (20 atoms): 17 s on 4 vCPUs (AMD EPYC).", "r²SCAN+rVV10 single point, 3 runs (20 atoms): from 13 s (24 k-points, spin-polarised) to 16 s (72 k-points) on 16 vCPUs, summing to 45 s.", "r²SCAN+rVV10 relaxation (20 atoms, 36 k-points, 4 steps): 18 s on 16 vCPUs (AMD EPYC).", "r²SCAN+rVV10 single point with band energies, 2 runs (20 atoms, 24 k-points): 10 s (bands at 18 k-points) and 15 s (bands at 42 k-points) on 16 vCPUs (AMD EPYC).", "Together these used 25 vCPU-minutes."]}}